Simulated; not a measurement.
{"series": "Si on Ti's site in different crystals", "what_changes": "the host, in order of its band gap", "about": "These values are gathered from the members' own records, and the series may have further members that aren't given here. A pair of members is compared in the methods that have both. The methods disagree on it if two put it in opposite orders, each by more than any stated margin, and it's otherwise too close to tell if one is within that margin. Signs are counted likewise. A percentage is null where the mean size is within the margin. Agreement between methods doesn't show that they're right.", "quantities": [{"quantity": "the donor level, at which it stops being positive, in eV below the conduction-band bottom", "methods_and_checks": ["Each member is one guest atom in a supercell at one k-point, corrected for the cell's size, and usually by a larger cell in r²SCAN, which in narrow gaps has four. With VASP its structures were searched for in PBEsol and relaxed in r²SCAN, with rVV10 where that is named. The hybrids HSE06 and DD-RSH-CAM, in our DFT code, start mainly from those and from each other's, and r²SCAN's levels are set against HSE06's band edges, so the three aren't independent. Spin–orbit coupling is left out. Where an element has several sites, members may be on different ones. A value that isn't settled is left out, and the members' own records have further doubts. On 104 measured levels r²SCAN was 14% of the gap off on average, which passed our mark. It missed on 3d metals on a site and in Ge. On 105 measured levels HSE06 was 13% of the gap off on average, which passed our mark. It missed on 3d metals on a site, on interstitials and in Ge. On 98 measured levels DD-RSH-CAM was 16% of the gap off on average, which passed our mark. It missed on 3d metals on a site, on interstitials, in Ge, on single acceptors, on interstitial hydrogen and on 3d metals. The tests of the method as it's run here weren't blind: the calculation, and our rules for which values count, were refined after results on those cases had been seen, though nothing was fitted to them. In earlier blind tests against measurement, all three passed our mark on hydrogen and missed it on single donors, and r²SCAN passed it on 3d metals and missed it on single acceptors. A level in the gap is never negative, so the tally of signs says nothing here."], "members": [{"member": "PbTiO3 (P4mm)", "note": "None is counted, though there may be one, in r²SCAN. It isn't settled in HSE06 and DD-RSH-CAM."}, {"member": "TiO2 (P4_2/mnm)", "note": "It is (+2/0) in HSE06. It rests on a trapped carrier's orbital in r²SCAN.", "r²SCAN": 3.09, "HSE06": 2.79, "DD-RSH-CAM": 3.03}, {"member": "BaTiO3 (P4mm)", "note": "It is (+2/0) in HSE06 and DD-RSH-CAM. It rests on a trapped carrier's orbital in r²SCAN. The host is probably unstable at 0 K.", "r²SCAN": 2.45, "HSE06": 2.59, "DD-RSH-CAM": 3.01}, {"member": "SrTiO3 (Pm-3m)", "note": "It is (+2/0) in HSE06 and DD-RSH-CAM. It rests on a trapped carrier's orbital in r²SCAN. The host is probably unstable at 0 K.", "r²SCAN": 2.67, "HSE06": 2.59, "DD-RSH-CAM": 2.91}, {"member": "BaTiO3 (R3m)", "note": "None is counted, though there may be one, in r²SCAN. It isn't settled in HSE06 and DD-RSH-CAM."}], "agreement": {"margin": 0.05, "all methods": {"on_each_member's_sign": {"agree": 3, "disagree": 0}, "on_each_pair's_order": {"agree": 1, "disagree": 1, "too_close_to_tell": 1}}, "HSE06 against r²SCAN": {"on_each_member's_sign": {"agree": 3, "disagree": 0}, "on_each_pair's_order": {"agree": 2, "disagree": 0, "too_close_to_tell": 1}, "mean_difference": -0.08, "mean_absolute_difference_as_percent_of_the_mean_size": 6.3, "mean_absolute_difference_in_changes_between_members_as_percent_of_their_mean_size": 68.7}, "DD-RSH-CAM against r²SCAN": {"on_each_member's_sign": {"agree": 3, "disagree": 0}, "on_each_pair's_order": {"agree": 1, "disagree": 1, "too_close_to_tell": 1}, "mean_difference": 0.247, "mean_absolute_difference_as_percent_of_the_mean_size": 10.5, "mean_absolute_difference_in_changes_between_members_as_percent_of_their_mean_size": 96.9}}}, {"quantity": "formation energy from the elements at 0 K, with the Fermi level in mid-gap, in eV", "methods_and_checks": ["The guest comes from its element at 0 K, and any atom that it replaces returns to its own, so no compound limits their chemical potentials. The Fermi level is in the middle of HSE06's gap, and each method has its own lowest charge there. The elements have r²SCAN's structures and magnetic orders in each method, but for weak moments and moves worth under 0.05 eV, and any change that r²SCAN found in a larger supercell is added in each. Unless it's noted otherwise, the r²SCAN and rev-vdW-DF2 values are VASP's, shifted by our DFT code's difference from it on single points in r²SCAN. The HSE06 value comes from the same code and supercells as its levels, with no dispersion forces. The rev-vdW-DF2 value comes from single points in VASP on r²SCAN's structures and spins, at each charge within 0.5 eV of the lowest in r²SCAN. HSE06's and rev-vdW-DF2's formation energies haven't been checked against measurements."], "members": [{"member": "PbTiO3 (P4mm)", "note": "HSE06's value rests on elemental Ti, and a hybrid is poorly suited to a metal with partly filled d bands.", "r²SCAN": 2.33, "HSE06": 2.42, "rev-vdW-DF2": 2.12}, {"member": "TiO2 (P4_2/mnm)", "note": "HSE06's value rests on elemental Ti, and a hybrid is poorly suited to a metal with partly filled d bands.", "r²SCAN": 1.95, "HSE06": 2.04, "rev-vdW-DF2": 1.69}, {"member": "BaTiO3 (P4mm)", "note": "HSE06's value rests on elemental Ti, and a hybrid is poorly suited to a metal with partly filled d bands. The host is probably unstable at 0 K.", "r²SCAN": 2.45, "HSE06": 2.23, "rev-vdW-DF2": 2.44}, {"member": "SrTiO3 (Pm-3m)", "note": "HSE06's value rests on elemental Ti, and a hybrid is poorly suited to a metal with partly filled d bands. The host is probably unstable at 0 K.", "r²SCAN": 2.09, "HSE06": 2.24, "rev-vdW-DF2": 1.81}, {"member": "TiO2 (I4_1/amd)", "note": "HSE06's value rests on elemental Ti, and a hybrid is poorly suited to a metal with partly filled d bands.", "r²SCAN": 2.0, "HSE06": 2.12, "rev-vdW-DF2": 1.76}, {"member": "BaTiO3 (R3m)", "note": "HSE06's value rests on elemental Ti, and a hybrid is poorly suited to a metal with partly filled d bands.", "r²SCAN": 2.73, "HSE06": 2.61, "rev-vdW-DF2": 2.72}], "agreement": {"margin": 0.1, "all methods": {"on_each_member's_sign": {"agree": 6, "disagree": 0}, "on_each_pair's_order": {"agree": 11, "disagree": 1, "too_close_to_tell": 3}}, "HSE06 against r²SCAN": {"on_each_member's_sign": {"agree": 6, "disagree": 0}, "on_each_pair's_order": {"agree": 11, "disagree": 1, "too_close_to_tell": 3}, "mean_difference": 0.0183, "mean_absolute_difference_as_percent_of_the_mean_size": 5.8, "mean_absolute_difference_in_changes_between_members_as_percent_of_their_mean_size": 46.8}, "rev-vdW-DF2 against r²SCAN": {"on_each_member's_sign": {"agree": 6, "disagree": 0}, "on_each_pair's_order": {"agree": 13, "disagree": 0, "too_close_to_tell": 2}, "mean_difference": -0.168, "mean_absolute_difference_as_percent_of_the_mean_size": 7.5, "mean_absolute_difference_in_changes_between_members_as_percent_of_their_mean_size": 38.8}}}]}